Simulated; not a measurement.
{"formula": "Ba2Pd6AgGe", "space_group": "C2/m", "property": "optical response and colour of a metal", "method": {"name": "r²SCAN", "program": "dft", "known_error": "In our tests on 21 metals, its reflectance near 633 nm missed the measured one by 4 percentage points in the median, but by 19 to 28 in copper, TiN and AuAl₂, and in an earlier test by 38 in VN."}, "notes": ["The spectrum is that of independent particles, without local fields or spin–orbit coupling. The free electrons' damping isn't calculated, but taken as 0.1 eV. The transitions between bands are smeared by 0.1 eV, and their lifetimes, which would smooth peaks and dips, are left out.", "A reflectance is a flat surface's at normal incidence, and the colour is that of its mirror reflection in daylight. They and ε are means over polarisations. The film is free-standing and has that mean ε, and the sunlight is AM1.5G. The sphere is far smaller than the wavelength, and a value for a range is a mean over photon energy.", "The lowest plasmon is taken as the first energy at which ε₁ rises through zero with an ε₂ under 2, or under 5 if that zero is sharp."], "values": {"unscreened_plasma_energy_of_free_electrons_eV": 3.2, "least_unscreened_plasma_energy_over_polarisations_eV": 2.71, "polarisation_of_plasmon_and_onset": "in the direction in which the crystal conducts best", "lowest_plasmon_eV": null, "interband_onset_eV": null, "reflectance_percent": {"450 nm": 51, "550 nm": 51, "633 nm": 51, "650 nm": 51}, "permittivity_at_633_nm": {"ε1": 2.8, "ε2": 19}, "interband_ε2": {"0.5 eV": 26, "0.75 eV": 22, "1 eV": 17, "1.25 eV": 14, "1.5 eV": 19, "2 eV": 19, "3 eV": 11, "5 eV": 4.2}, "colour_CIELAB": {"L*": 77, "a*": 0, "b*": 0, "C*": 0}, "sunlight_absorbed_by_an_opaque_piece_percent": 49, "daylight_through_a_10_nm_film_percent": 25, "width_of_hyperbolic_range_eV": 0.0, "absorption_of_a_small_sphere_in_water_um2_per_um3": {"400 to 700 nm": 17, "700 to 1350 nm": 5.7}, "mean_interband_ε2_from_800_to_2500_nm": 19}, "structure": {"cell": {"a": 12.175, "b": 5.574, "c": 8.663, "beta": 130.9}, "sites": [["Ba", "4i", 0.262, 0, 0.8045], ["Pd", "4i", 0.2515, 0, 0.4027], ["Pd", "8j", 0.0145, 0.2454, 0.2843], ["Ag", "2a", 0, 0, 0], ["Ge", "2d", 0, 0.5, 0.5]], "relaxed_in": "r²SCAN", "starting_structure": "a calculated one from the Alexandria database"}, "ground_state": {"method": "r²SCAN", "program": "dft", "energy_above_hull_meV_per_atom": 54, "magnetic_order": "none"}, "notes_on_the_results": {"notes": ["The free electrons' plasma energy is 3.20 eV (3.6 at 7° from c, 3.2 along b and 2.7 nearly perpendicular to the bc plane). The plasmon is given for light polarised in the direction in which the crystal conducts best. That polarisation's ε₁ first rises through zero at 0.86 eV, but with an ε₂ of 19 that is too damped to count as a plasmon. That polarisation has no plasmon up to 24 eV.", "Up to 8 eV, the mean ε₂ of the transitions between bands has a local peak of 22 at 1.7 eV. For light polarised in the direction in which the crystal conducts best, the ε₂ of the transitions between bands is already over 1 at 0.3 eV, the lowest energy that is looked at, so no onset is given.", "At 633 nm, by axis, ε is −2.0 + 22i at 29° from a, 4.8 + 16i along b and 5.4 + 19i at 12° from c. Depending on the polarisation, the reflectance runs from 46 to 57%, a contrast of 11 points.", "The absorption of a small sphere of it in water has no strong, clear peak between 0.5 and 5 eV, but rises to 97 μm² per μm³ by 5 eV. The sphere's plasmon needs ε₁ near −3.5 and a small ε₂.", "From 5.83 eV to 8 eV, the highest that is looked at, ε₁ is negative for one polarisation and positive for another, and that is the widest of several such stretches. But to count as hyperbolic it has to be larger in size than ε₂ in both, and no such range is 0.05 eV wide. Within that stretch it comes nearest at 6.20 eV, where ε is −0.78 + 3.5i at 12° from c and 0.54 + 3.2i at 53° from a."]}, "run_times": {"this_property": ["r²SCAN single point with independent-particle optics (10 atoms, 288 k-points, 144-point k-mesh for the optics, 185 bands, k·p interpolation between the k-points): 50 s on 16 vCPUs (AMD EPYC)."]}}